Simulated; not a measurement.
{"formula": "Ba3Ga2As4", "space_group": "C2/m", "property": "optical response and colour of a metal", "method": {"name": "r²SCAN+rVV10", "program": "dft", "known_error": "In our tests on 21 metals, its reflectance near 633 nm missed the measured one by 4 percentage points in the median, but by 19 to 28 in copper, TiN and AuAl₂, and in an earlier test by 38 in VN."}, "notes": ["The spectrum is that of independent particles, without local fields or spin–orbit coupling. The free electrons' damping isn't calculated, but taken as 0.1 eV. The transitions between bands are smeared by 0.1 eV, and their lifetimes, which would smooth peaks and dips, are left out.", "A reflectance is a flat surface's at normal incidence, and the colour is that of its mirror reflection in daylight. They and ε are means over polarisations. The film is free-standing and has that mean ε, and the sunlight is AM1.5G. The sphere is far smaller than the wavelength, and a value for a range is a mean over photon energy."], "caution": "Some of these results are doubtful; see the notes after them.", "values": {"unscreened_plasma_energy_of_free_electrons_eV": null, "polarisation_of_plasmon_and_onset": "none, as they are those of the mean ε", "lowest_plasmon_eV": null, "interband_onset_eV": null, "reflectance_percent": {"450 nm": 40, "550 nm": 38, "633 nm": 37, "650 nm": 37}, "permittivity_at_633_nm": {"ε1": 13, "ε2": 7.4}, "interband_ε2": {"0.5 eV": 1.5, "0.75 eV": 1.3, "1 eV": 2.4, "1.25 eV": 2.2, "1.5 eV": 3.4, "2 eV": 7.5, "3 eV": 13, "5 eV": 11}, "colour_CIELAB": {"L*": 68, "a*": -1, "b*": -2, "C*": 2}, "sunlight_absorbed_by_an_opaque_piece_percent": 64, "daylight_through_a_10_nm_film_percent": 38, "width_of_hyperbolic_range_eV": 0.0, "absorption_of_a_small_sphere_in_water_um2_per_um3": {"400 to 700 nm": 8.4, "700 to 1350 nm": 1.5}, "mean_interband_ε2_from_800_to_2500_nm": 2.0}, "structure": {"cell": {"a": 14.743, "b": 4.333, "c": 9.735, "beta": 122.87}, "sites": [["Ba", "2a", 0, 0, 0], ["Ba", "4i", 0.3725, 0, 0.2729], ["Ga", "4i", 0.3115, 0, 0.6543], ["As", "4i", 0.1143, 0, 0.412], ["As", "4i", 0.3149, 0, 0.9037]], "relaxed_in": "r²SCAN+rVV10", "starting_structure": "a calculated one from the Alexandria database"}, "ground_state": {"method": "r²SCAN+rVV10", "program": "dft", "energy_above_hull_meV_per_atom": 61, "magnetic_order": "none"}, "notes_on_the_results": {"notes": ["In this method it is a semimetal, whose few free carriers depend on how the Fermi level is smeared. Their plasma energy comes out about 0.6 eV (0.9 along b, 0.3 at 9° from a and 0.3 nearly perpendicular to the ab plane), which is too rough to count as a value, and the plasmon gets none either.", "Up to 8 eV, the mean ε₂ of the transitions between bands has local peaks of 13 at 3.0 eV and 12 at 4.6 eV. It is already over 1 at 0.3 eV, the lowest energy that is looked at, so no onset is given.", "The absorption of a small sphere of it in water has no strong, clear peak between 0.5 and 5 eV, but rises to 45 μm² per μm³ by 5 eV. The sphere's plasmon needs ε₁ near −3.5 and a small ε₂.", "From 4.68 eV to 5.01 eV, ε₁ is negative for one polarisation and positive for another. But to count as hyperbolic it has to be larger in size than ε₂ in both, and no such range is 0.05 eV wide. Within that stretch it comes nearest at 4.92 eV, where ε is −0.84 + 11i at 22° from c and 0.93 + 12i at 55° from a.", "The remaining notes are on the crystal's structure and ground state.", "Another structure of this formula, one built by analogy with a form of Sr₃Ga₂As₄, in space group C2/c, lies 49 meV per atom below the crystal.", "The ground state's bands, in r²SCAN+rVV10, touch or overlap only slightly, and that functional can close a real gap."]}, "run_times": {"this_property": ["r²SCAN+rVV10 single point with independent-particle optics (9 atoms, 240 k-points, 144 bands, k·p interpolation between the k-points): 38 s on 16 vCPUs (AMD EPYC)."]}}